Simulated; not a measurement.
{"formula": "Cu2CdSiSe2S2", "space_group": "C2", "property": "point defect", "of": {"defect": "N on S's site"}, "method": {"name": "r²SCAN supercell at one k-point, searched from several starting structures in PBEsol, corrected for its size, and set against HSE06's band edges", "program": "VASP 6.6.1, with our DFT code for the band edges and the permittivity, and pydefect 0.10.1 for the correction", "known_error": "Twenty-four acceptors' levels were 0.26 eV from measured ones on average, and mostly too deep, and localised holes were up to 0.8 eV too deep; formation energies were 0.5 eV off for Schottky and Frenkel pairs, nearly all in halides, and a like calculation of neutral oxygen vacancies was 0.8 eV off."}, "notes": ["Charges from +1 to −1 were calculated, in a supercell of 48 atoms whose images lie 10.3 Å apart. There, at one mean-value k-point, away from Γ, VASP relaxed nine defect structures with PBEsol, and then, with r²SCAN, the best at each charge that the defect held. A relaxation stops, often at its first step in the second functional, once it is predicted to gain under 4 meV more in the first or 8 meV in the second, and that gain is counted. One that runs out of steps may have up to 50 meV left. The size correction (after Kumagai and Oba) uses a static permittivity of 9.6 to 10.7 by axis.", "N₂ is taken as no richer than at 1000 K and 1 bar, and all else is at 0 K.", "Only the nearest neighbours are listed, so longer bonds may be left out.", "The remaining notes are on the crystal's structure and ground state.", "r²SCAN puts Cu's and Ag's filled d levels too high, so such a compound's gap is typically 0.6 to 1.1 eV too narrow, and can close."], "caution": "Some of these results are doubtful; see the notes after them.", "values": {"host_band_gap_eV": 1.86, "stable_charges": [0, -1], "further_charges_may_be_stable": true, "transition_levels": [{"charges": "0/-1", "above_valence_band_eV": 0.57, "below_conduction_band_eV": 1.29, "kind": "hole localised at the defect"}], "formation_energy_with_fermi_level_at_valence_band_top_eV": {"0": 2.9, "-1": 3.47}, "formation_energy_with_fermi_level_in_mid_gap_eV": 2.54, "growth_for_these_energies": {"favours_the_defect": "most", "chemical_potentials_from_elements_at_0_K_eV": {"N": -1.98, "S": -0.99}, "in_equilibrium_with": ["the phases into which the crystal would decompose, in its place", "solid CdSe from the Materials Project", "solid Cu₄Si from our own calculations", "solid Cd₄SiSe₆ from the Materials Project", "solid Cu₅Si₂S₇ (structure by analogy)", "solid Cu₂CdSiSe₄ from the Materials Project", "solid Si₃N₄ from the Materials Project"]}, "unpaired_electrons": {"0": 1, "-1": 0}, "capture_of_a_carrier": {"charge_before": 0, "captures": "electron", "zero_phonon_line_eV": 1.29, "relaxation_energy_eV": 0.16, "mean_phonon_energy_meV": 41, "huang_rhys_factor": null, "classical_barrier_to_nonradiative_capture_eV": 1.96, "emission_peak_if_radiative_eV": 1.13, "emission_width_at_300_K_eV": 0.24}}, "structure": {"cell": {"a": 11.878, "b": 5.59, "c": 5.598, "beta": 117.18}, "sites": [["Cu", "4c", 0.2504, 0, 0.2791], ["Cd", "2a", 0, 0.4972, 0], ["Si", "2b", 0, 0.018, 0.5], ["Se", "4c", 0.1342, 0.7866, 0.8546], ["S", "4c", 0.1269, 0.2277, 0.4059]], "relaxed_in": "r²SCAN", "starting_structure": "a calculated one from the Open Quantum Materials Database"}, "ground_state": {"method": "r²SCAN", "program": "our DFT code", "energy_above_hull_meV_per_atom": 12, "magnetic_order": "none"}, "notes_on_the_results": {"notes": ["Aligned by the mean electrostatic potential, HSE06's valence-band top lies 0.65 eV below r²SCAN's, and its conduction-band bottom 0.13 eV above r²SCAN's, whose gap is 1.08 eV with the supercell's settings. Unless it is said below, a deep level stays put while those edges move, so its depth changes by that edge's shift.", "At the level (0/−1) the hole is localised on a pair of Cu that were 3.08 Å apart. Its energy is taken from the orbital that it empties, in the distorted cell with that orbital filled, since r²SCAN would spread it out, and moves with the valence-band top from r²SCAN to HSE06. It isn't known whether the defect can turn positive, since no starting structure put a second hole into the first one's distortion.", "At a charge of −1, it has 1 Si at 1.68 Å, 2 Cu at 1.98 Å and 1 Cd at 2.22 Å, where S had 1 Si at 2.16 Å, 2 Cu at 2.28 Å and 1 Cd at 2.56 Å. At a charge of 0 the defect has the localised hole. It is shared by two Cu, which close from 3.08 to 2.71 Å and hold 32% of its orbital each.", "These energies put the crystal 12 meV per atom above its competing phases of other formulas, which is within the functional's error, so it is taken as level with them, which narrows the chemical potentials' range or fixes them.", "At a charge of 0 the defect can capture an electron from the conduction-band bottom, which frees 1.29 eV. The atoms then move, by 5.1 amu^½ Å in mass-weighted distance, and give 0.16 eV to phonons, so the emission peaks at 1.13 eV. Of that relaxation, 0.06 eV is the correction for the cell's size, mostly for the ions' polarisation beyond it. The motion and its forces are only those within the cell. By the forces that set off that motion, the phonons' mean energy is 41 meV, and so the Huang–Rhys factor is 4.0. That makes the band 0.19 eV wide at half its height in the cold, and 0.24 eV at 300 K. The two states' parabolas cross 2.0 eV up, which is the classical barrier to capture without light. Any error in HSE06's gap passes into these energies. Stiff modes rule the phonons' mean energy, and far softer ones the atoms' motion, so that Huang–Rhys factor can't be trusted. In our tests in GaN, this method's emission peaks were 0.15 to 0.9 eV too low."]}, "run_times": {"this_property": ["Our DFT code, r²SCAN single point (8 atoms, 60 k-points): 9 s on 4 vCPUs (Intel Xeon 6975P-C).", "Our DFT code, HSE06 single point with band energies (8 atoms, 5×5×5 k-mesh, bands at 2 k-points): 2.1 min on 16 vCPUs (AMD EPYC).", "Our DFT code, r²SCAN single point with band energies (8 atoms, 128 k-points, bands at 4 k-points): 16 s on 4 vCPUs (AMD EPYC).", "Our DFT code, r²SCAN DFPT Γ-point phonons, permittivity and Born charges with their ground state (8 atoms, 128 k-points, 363-point k-mesh for the density and further k-points of its own for the field's response): 6.0 min on 4 vCPUs (Intel Xeon 6975P-C).", "pydefect, finite-size charge corrections, 11 runs: 3 to 4 s each on 4 vCPUs (AMD EPYC), summing to 37 s.", "Its runs, timed or not, include those on the perfect crystal, and any on an element, but not those behind its hull of competing phases."]}}